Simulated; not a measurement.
{"material": "amorphous Si₀.₈Pr₀.₂O₁.₉ on GaN", "family": "amorphous insulators on GaN and silicon carbide", "design": {"channel": "GaN", "host": "Si", "guest": "Pr", "share": 0.2, "nitrogen": 0}, "what": "one cell of amorphous Si₀.₈Pr₀.₂O₁.₉", "formula": "Pr8O76Si32", "method": "Quenched from the melt with the learned potential PET-MAD, which also gave the vibrations, and relaxed with its cell in r²SCAN (our DFT code). The gap with vibrations is from one snapshot, so its difference from the gap at rest is noisy. A gap is at Γ. It passes over one filled level for every 20 anions, and up to as many empty ones that are spread over fewer than ten atoms. The optical permittivity is from r²SCAN in VASP.", "check_against_measurements": {"summary": "Barriers for holes were compared with 18 photoemission values from three groups, mostly of simple oxides on GaN. A change of insulator within one group's values was 0.63 eV off, against 1.03 eV for predicting no change, but among the metal oxides alone it was hardly better than predicting no change. Barriers for electrons failed the same check (1.6 eV off, no better than no change), and oxynitrides, the interface's own dipole and the other properties are unchecked.", "properties": {"barrier for holes": {"bar": "missed, with an error in a change of 0.63 eV, where 0.5 was allowed and predicting no change gives 1.03", "least_change_taken_as_resolved": "0.65 eV"}}, "failed": {"barrier for electrons": "an error in a change of 1.63 eV, against a bar of 0.50 and 1.60 for predicting no change"}}, "known_limit": "Against 12 measured cases on GaN and SiC, ten of this method's conduction edges were within about 0.8 eV, as often high as low. MgO's was about 3 eV too low, and that of an oxide of Al and Ti 1.5 eV too high. So a change in the barrier for electrons between insulators was no better than predicting none. Where our DFT code holds a lanthanide's 4f shell in the core, it uses pslibrary's PAW files with an added f projector. That projector was set by agreement with VASP, so a repeat in VASP isn't wholly independent.", "caveats": ["The learned potential treated Pr as La. DFT has Pr with its 4f shell in the core, so the edges leave out any 4f levels.", "By our own rule, a cell is partly crystallised if its cations' strongest Bragg peak is over half a perfect crystal's. Glassy ones have 0.15 to 0.4 of it, and some lie between.", "The hybrid's gaps of these glasses can miss those of real films by about 2 eV either way. Silica's is 9.9 eV against a measured 8.9 (Afanas'ev and Stesmans, 2000), and MgO's barriers on GaN are 2.3 eV for holes and 0.1 for electrons, against a measured 1.2 and 2.8 (Supardan and colleagues, 2019)."], "quench_ps": 14.4, "partly_crystallised": false, "density_g_cm3": 3.338, "optical_permittivity_zz": 2.606, "gap_ev": {"r2scan": 5.093, "hse06": 6.161, "dielectric_dependent_pbe0": 8.232, "dielectric_dependent_pbe0_with_vibrations": 8.084}, "cations": {"Pr": {"anions_around": 7.0, "median_bond_angstrom": 2.503}, "Si": {"anions_around": 4.031, "median_bond_angstrom": 1.631}}, "largest_force_left_ev_angstrom": 0.027, "structure_from_learned_potential": {"lattice_angstrom": [[11.789, 0.0, 0.0], [0.0, 11.789, 0.0], [0.0, 0.0, 11.789]], "sites_fractional": [["O", 0.1796, 0.887, 0.265], ["O", 0.2472, 0.8053, 0.9195], ["O", 0.5426, 0.571, 0.7345], ["O", 0.7761, 0.2964, 0.6435], ["Si", 0.5089, 0.6981, 0.6966], ["Si", 0.8835, 0.9744, 0.3382], ["Pr", 0.7118, 0.4266, 0.33], ["Si", 0.675, 0.1171, 0.3599], ["O", 0.7054, 0.2385, 0.3123], ["O", 0.0732, 0.7331, 0.0452], ["O", 0.4305, 0.285, 0.3739], ["Si", 0.5721, 0.9752, 0.9231], ["O", 0.3912, 0.7518, 0.7574], ["O", 0.1952, 0.5873, 0.9425], ["Pr", 0.2938, 0.8384, 0.5497], ["Si", 0.9473, 0.699, 0.0027], ["Pr", 0.6451, 0.9596, 0.6293], ["O", 0.363, 0.1549, 0.796], ["O", 0.9686, 0.4304, 0.4973], ["Si", 0.0124, 0.11, 0.1551], ["O", 0.363, 0.5057, 0.8277], ["Si", 0.2088, 0.4153, 0.2536], ["O", 0.6814, 0.7262, 0.0317], ["Si", 0.5598, 0.218, 0.8147], ["O", 0.2275, 0.3613, 0.9151], ["O", 0.5048, 0.3493, 0.7866], ["Si", 0.4621, 0.3645, 0.4821], ["O", 0.813, 0.4411, 0.8212], ["O", 0.5659, 0.5017, 0.9475], ["O", 0.9944, 0.234, 0.2114], ["O", 0.5853, 0.0721, 0.8288], ["O", 0.7698, 0.5212, 0.4858], ["O", 0.1041, 0.2462, 0.5363], ["Si", 0.0985, 0.3835, 0.5019], ["O", 0.2931, 0.313, 0.2054], ["O", 0.6061, 0.7874, 0.7056], ["O", 0.877, 0.6627, 0.1174], ["O", 0.9658, 0.113, 0.0255], ["O", 0.5433, 0.6724, 0.3532], ["Si", 0.2126, 0.0163, 0.2726], ["Si", 0.2836, 0.4827, 0.9393], ["Si", 0.931, 0.996, 0.5844], ["O", 0.6802, 0.5595, 0.1691], ["Si", 0.611, 0.798, 0.3382], ["O", 0.3873, 0.933, 0.4289], ["O", 0.467, 0.201, 0.1556], ["O", 0.7533, 0.0118, 0.3143], ["O", 0.3846, 0.3352, 0.5845], ["Si", 0.4512, 0.9784, 0.3186], ["O", 0.2779, 0.9469, 0.7637], ["Si", 0.5009, 0.4793, 0.8294], ["Si", 0.8026, 0.3054, 0.7781], ["Si", 0.8557, 0.5739, 0.7997], ["O", 0.359, 0.4689, 0.0487], ["O", 0.9163, 0.0418, 0.4527], ["O", 0.4499, 0.9093, 0.9126], ["O", 0.5192, 0.8709, 0.2608], ["O", 0.7565, 0.6676, 0.8274], ["Si", 0.7418, 0.6795, 0.1482], ["Pr", 0.4591, 0.5884, 0.1468], ["O", 0.501, 0.2207, 0.9502], ["Si", 0.9965, 0.2137, 0.9323], ["O", 0.1631, 0.4478, 0.6007], ["Si", 0.5682, 0.1741, 0.064], ["O", 0.9207, 0.8423, 0.3598], ["O", 0.0642, 0.035, 0.6013], ["O", 0.9537, 0.0119, 0.2269], ["O", 0.4584, 0.4975, 0.4446], ["Si", 0.9797, 0.7854, 0.474], ["O", 0.913, 0.2374, 0.8231], ["O", 0.1516, 0.0875, 0.1636], ["O", 0.1162, 0.7896, 0.469], ["Si", 0.3467, 0.8533, 0.8404], ["Si", 0.4436, 0.633, 0.4424], ["O", 0.7158, 0.763, 0.2526], ["O", 0.682, 0.2407, 0.0848], ["Pr", 0.2874, 0.1953, 0.9972], ["O", 0.5159, 0.4109, 0.2165], ["O", 0.4466, 0.9876, 0.6439], ["O", 0.6437, 0.8541, 0.4549], ["O", 0.3249, 0.6903, 0.4074], ["Si", 0.7433, 0.7738, 0.9172], ["Pr", 0.2539, 0.3228, 0.7131], ["Si", 0.6628, 0.2439, 0.5811], ["Pr", 0.7264, 0.4113, 0.0232], ["Si", 0.8933, 0.5425, 0.5338], ["Si", 0.4312, 0.3061, 0.2387], ["O", 0.9316, 0.8555, 0.5816], ["O", 0.1217, 0.1823, 0.8918], ["O", 0.286, 0.7073, 0.1144], ["O", 0.2625, 0.1098, 0.6043], ["Si", 0.1473, 0.1156, 0.5259], ["O", 0.9732, 0.3303, 0.0096], ["O", 0.3473, 0.0334, 0.2425], ["Si", 0.3468, 0.0559, 0.703], ["O", 0.8656, 0.4173, 0.1833], ["O", 0.5785, 0.0356, 0.0474], ["O", 0.1738, 0.074, 0.3964], ["O", 0.5996, 0.3422, 0.5068], ["O", 0.6765, 0.8899, 0.8918], ["Pr", 0.1668, 0.7014, 0.2841], ["O", 0.1562, 0.3867, 0.3772], ["O", 0.8752, 0.8042, 0.9495], ["O", 0.9457, 0.5986, 0.905], ["O", 0.098, 0.4272, 0.1695], ["Si", 0.2057, 0.7085, 0.0059], ["O", 0.5453, 0.0758, 0.341], ["O", 0.2786, 0.5302, 0.2585], ["Si", 0.9806, 0.3558, 0.1476], ["O", 0.6884, 0.1341, 0.5], ["O", 0.5798, 0.1917, 0.6742], ["O", 0.8319, 0.031, 0.6662], ["O", 0.9498, 0.6516, 0.4697], ["O", 0.6931, 0.2659, 0.8506], ["O", 0.9008, 0.5734, 0.6713], ["O", 0.4588, 0.6901, 0.567]]}, "structure_after_r2scan": {"lattice_angstrom": [[11.625, 0.275, -0.021], [0.275, 11.71, -0.429], [-0.021, -0.429, 11.868]], "sites_fractional": [["O", 0.1734, 0.8911, 0.2677], ["O", 0.2493, 0.8351, 0.9387], ["O", 0.5375, 0.58, 0.7437], ["O", 0.7895, 0.2863, 0.6413], ["Si", 0.511, 0.7067, 0.7024], ["Si", 0.8874, 0.9635, 0.3274], ["Pr", 0.6981, 0.4145, 0.317], ["Si", 0.6706, 0.1016, 0.3563], ["O", 0.6961, 0.2198, 0.3086], ["O", 0.076, 0.7314, 0.0485], ["O", 0.4315, 0.2823, 0.3812], ["Si", 0.5788, 0.9854, 0.9246], ["O", 0.3939, 0.7677, 0.7694], ["O", 0.223, 0.6158, 0.9214], ["Pr", 0.2958, 0.8413, 0.5541], ["Si", 0.9521, 0.6919, 0.9999], ["Pr", 0.6473, 0.9604, 0.6309], ["O", 0.3588, 0.1753, 0.7976], ["O", 0.9531, 0.43, 0.4903], ["Si", 0.0051, 0.097, 0.1483], ["O", 0.3674, 0.4738, 0.8169], ["Si", 0.1957, 0.4117, 0.252], ["O", 0.6789, 0.7374, 0.0477], ["Si", 0.5906, 0.2198, 0.8178], ["O", 0.1882, 0.3866, 0.8851], ["O", 0.5649, 0.361, 0.7938], ["Si", 0.4687, 0.3628, 0.493], ["O", 0.8318, 0.4285, 0.8175], ["O", 0.5479, 0.5217, 0.9584], ["O", 0.9708, 0.2234, 0.2084], ["O", 0.5965, 0.0707, 0.8266], ["O", 0.7521, 0.5284, 0.4728], ["O", 0.1013, 0.2568, 0.5375], ["Si", 0.088, 0.3921, 0.4979], ["O", 0.2897, 0.3073, 0.2113], ["O", 0.6141, 0.787, 0.7038], ["O", 0.876, 0.6443, 0.1035], ["O", 0.9628, 0.0979, 0.0167], ["O", 0.5484, 0.6588, 0.3587], ["Si", 0.211, 0.0184, 0.2694], ["Si", 0.273, 0.4859, 0.9203], ["Si", 0.9273, 0.009, 0.5746], ["O", 0.6715, 0.5561, 0.1584], ["Si", 0.6122, 0.7837, 0.3452], ["O", 0.3796, 0.9332, 0.4289], ["O", 0.4695, 0.205, 0.1513], ["O", 0.7511, 0.9901, 0.3088], ["O", 0.398, 0.3402, 0.5988], ["Si", 0.4468, 0.967, 0.3204], ["O", 0.2735, 0.9639, 0.7715], ["Si", 0.5073, 0.4847, 0.8304], ["Si", 0.8276, 0.2879, 0.7727], ["Si", 0.8593, 0.5637, 0.7982], ["O", 0.337, 0.4462, 0.0322], ["O", 0.9167, 0.0414, 0.4414], ["O", 0.4475, 0.9393, 0.9212], ["O", 0.5185, 0.8513, 0.265], ["O", 0.7517, 0.6481, 0.8493], ["Si", 0.7412, 0.6714, 0.1496], ["Pr", 0.4499, 0.5754, 0.1387], ["O", 0.5209, 0.2355, 0.9473], ["Si", 0.0017, 0.1998, 0.9362], ["O", 0.1523, 0.4637, 0.5944], ["Si", 0.5801, 0.1925, 0.0658], ["O", 0.9345, 0.8321, 0.351], ["O", 0.0623, 0.0437, 0.5924], ["O", 0.948, 0.9984, 0.2134], ["O", 0.4615, 0.4939, 0.456], ["Si", 0.9766, 0.7828, 0.4738], ["O", 0.9462, 0.2233, 0.8111], ["O", 0.1448, 0.0835, 0.1667], ["O", 0.1153, 0.781, 0.4764], ["Si", 0.3437, 0.8761, 0.8521], ["Si", 0.4472, 0.6294, 0.4467], ["O", 0.7263, 0.7454, 0.2675], ["O", 0.6809, 0.2745, 0.0978], ["Pr", 0.3008, 0.2413, 0.9927], ["O", 0.5003, 0.4137, 0.231], ["O", 0.443, 0.9883, 0.649], ["O", 0.6399, 0.85, 0.4609], ["O", 0.3278, 0.6877, 0.4068], ["Si", 0.7402, 0.7682, 0.9316], ["Pr", 0.2406, 0.3285, 0.6981], ["Si", 0.6731, 0.2353, 0.5812], ["Pr", 0.7364, 0.4203, 0.0085], ["Si", 0.8742, 0.5468, 0.5274], ["Si", 0.4271, 0.3034, 0.249], ["O", 0.922, 0.8681, 0.5739], ["O", 0.1361, 0.1773, 0.9256], ["O", 0.2917, 0.7121, 0.1171], ["O", 0.2577, 0.1172, 0.6094], ["Si", 0.1454, 0.1223, 0.5237], ["O", 0.9489, 0.3173, 0.0116], ["O", 0.3474, 0.0241, 0.2405], ["Si", 0.3432, 0.0663, 0.7101], ["O", 0.855, 0.4219, 0.1885], ["O", 0.6051, 0.0544, 0.0447], ["O", 0.1755, 0.0857, 0.3939], ["O", 0.6083, 0.3354, 0.5125], ["O", 0.6724, 0.8815, 0.8972], ["Pr", 0.1647, 0.7083, 0.2853], ["O", 0.1454, 0.3897, 0.3741], ["O", 0.8739, 0.7991, 0.9579], ["O", 0.9614, 0.5958, 0.8914], ["O", 0.0883, 0.4044, 0.1634], ["Si", 0.2137, 0.7281, 0.0083], ["O", 0.5397, 0.0641, 0.341], ["O", 0.2589, 0.5279, 0.2472], ["Si", 0.9651, 0.3439, 0.1499], ["O", 0.6887, 0.121, 0.4951], ["O", 0.5956, 0.1857, 0.677], ["O", 0.83, 0.0539, 0.6601], ["O", 0.9372, 0.6533, 0.475], ["O", 0.7298, 0.2439, 0.8552], ["O", 0.8816, 0.5731, 0.667], ["O", 0.4549, 0.694, 0.5737]]}, "run_times": ["r²SCAN and HSE06 on the channel's crystal in our DFT code (4 atoms): 11 s on 16 vCPUs (Intel Xeon).", "melt, quench and vibrations of the glass with PET-MAD, 6 runs (116 atoms): 1,604 to 2,336 s each on 4 vCPUs (AMD EPYC).", "r²SCAN relaxation of the glass in our DFT code, 6 runs (116 atoms): 221 to 1,203 s each on 16 vCPUs (Intel Xeon).", "levels of the glass in our DFT code, once with HSE06 and twice with dielectric-dependent PBE0, 6 runs (116 atoms): 194 to 666 s each on 16 vCPUs (AMD EPYC, Intel Xeon).", "melt and quench of the insulator on the channel with PET-MAD, 10 runs (293 atoms): 952 to 1,759 s each on 16 vCPUs (AMD EPYC, Intel Xeon).", "r²SCAN relaxation of the stack in our DFT code, 10 runs (383 atoms): 483 to 1,745 s each on 16 vCPUs (Intel Xeon)."]}